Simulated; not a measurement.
{"formula": "Co5RhPt2", "space_group": "I4mm", "property": "electric field gradients and quadrupole couplings", "method": {"name": "r²SCAN", "program": "dft", "known_error": "These runs use the DFT code's usual PAW data, as the ground state did."}, "notes": ["The gradients are for atoms at rest. Vzz is the tensor's principal value of largest size. A coupling is the size of eQVzz/h, for the isotope's tabulated quadrupole moment Q (Stone, IAEA, INDC(NDS)-0833, 2021). A site's number counts its element's sites in the structure's order.", "Spin–orbit coupling is left out, which can move the gradients at and beside Pt. In our tests it moved some heavy elements' by next to nothing, and Bi's in Bi₂Se₃ by over half.", "We haven't compared a gradient at Pt with measurement, so the known error doesn't cover it.", "The gradients are those of the magnetic state, whose order, uneven filling of the orbitals or slight distortion can give a site a gradient or an asymmetry that the structure's symmetry forbids. Where it makes a site's atoms differ, the largest is given. An NQR line leaves out the hyperfine field of that order, which would split it.", "The remaining notes are on the crystal's structure and ground state.", "r²SCAN puts the magnetic metals Cr, Fe and Co too low in energy beside many of their compounds, so one that has been made can seem unstable, most of all where that element is among its competing phases.", "The magnetic orders were compared without spin–orbit coupling, which is strong on Rh, and can change which is lowest.", "r²SCAN can give a metal moments that are too large, or that the real one lacks, and can choose the wrong order."], "caution": "Some of these results are doubtful; see the notes after them.", "values": {"sites": {"Co1": {"Vzz_1e21_V_per_m2": 3.38, "asymmetry": 0.0, "isotope": "59Co", "quadrupole_coupling_size_MHz": 34.3, "highest_NQR_line_MHz": 7.35}, "Co2": {"Vzz_1e21_V_per_m2": 0.96, "asymmetry": 0.3, "isotope": "59Co", "quadrupole_coupling_size_MHz": 9.76, "highest_NQR_line_MHz": 2.07}, "Rh": {"Vzz_1e21_V_per_m2": 3.41, "asymmetry": 0.0}, "Pt": {"Vzz_1e21_V_per_m2": 4.25, "asymmetry": 0.79, "Vzz_axis": "along c"}}}, "structure": {"cell": {"a": 5.392, "c": 6.955}, "sites": [["Co", "2a", 0, 0, 0], ["Co", "8c", 0.2225, 0.2225, 0.2753], ["Rh", "2a", 0, 0, 0.567], ["Pt", "4b", 0, 0.5, 0.0251]], "relaxed_in": "r²SCAN", "starting_structure": "a calculated one from the Alexandria database"}, "ground_state": {"method": "r²SCAN", "program": "dft", "energy_above_hull_meV_per_atom": 34, "magnetic_order": "ferromagnetic"}, "notes_on_the_results": {"notes": ["By Löwdin's projections in the DFT code, Pt's d orbitals hold 9.06 electrons, and dxy + dx²−y² − (dxz + dyz)/2 − dz² is −0.03, with z along the axis of Vzz. These counts move charge from anions to cations, so they compare only between sites with like neighbours, and to about 0.03 electron. A positive imbalance makes Vzz more positive, but uneven p orbitals, which aren't counted, often outweigh it.", "The gradient at Pt is what is left of large parts that cancel.", "At Co1, Co2 and Rh, a coarser mesh of k-points may change the gradient by up to a quarter, or by 0.04 × 10²¹ V/m² where it is small."]}, "run_times": {"this_property": ["r²SCAN single point with electric field gradients (8 atoms, 16×16×16 k-mesh, spin-polarised): 2.6 min on 16 vCPUs (Intel Xeon).", "r²SCAN single point with electric field gradients on a coarser k-mesh as a check (8 atoms, 2,000 k-points, spin-polarised): 2.7 min on 4 vCPUs (Intel Xeon).", "r²SCAN single point (8 atoms, 10×10×10 k-mesh, spin-polarised): 2.6 min on 4 vCPUs (AMD EPYC).", "Together these used 63 vCPU-minutes."]}}